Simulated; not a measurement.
{"formula": "TiMnAs", "space_group": "Pnma", "property": "plasma frequency and Fermi velocity", "method": {"name": "r²SCAN", "program": "The DFT code and BoltzTraP2 26.3.1", "known_error": "In our tests on 28 metals, its plasma frequencies missed the measured ones by 13% in the median and were mostly too high, most of all in the magnets Fe and FeSn, at 1.7 and 2.6 times the measured."}, "notes": ["BoltzTraP2 interpolated the bands from 1352 irreducible k-points. The sums over the Fermi surface are at 300 K, without spin–orbit coupling. The plasma frequency is Drude's, unscreened. All electrons are taken to have one mean free path λ, which isn't calculated. Correlations that make electrons heavier are left out.", "These are the figures of the magnetic order that is given, and can change much with that order.", "The remaining notes are on the crystal's structure and ground state.", "r²SCAN can give a metal moments that are too large, or that the real one lacks, and can choose the wrong order."], "values": {"plasma_frequency_eV": 1.84, "rms_fermi_velocity_1e5_m_per_s": 2.73, "resistivity_times_mean_free_path_1e-16_ohm_m2": 41.8, "lowest_plasma_frequency_eV": 1.68, "highest_plasma_frequency_eV": 1.95, "resistivity_times_mean_free_path_along_best_axis_1e-16_ohm_m2": 36.2, "resistivity_times_mean_free_path_along_worst_axis_1e-16_ohm_m2": 51.0, "spin_polarisation_of_current_percent": -40}, "structure": {"cell": {"a": 6.366, "b": 3.603, "c": 7.636}, "sites": [["Ti", "4c", 0.0472, 0.25, 0.1789], ["Mn", "4c", 0.1352, 0.25, 0.5619], ["As", "4c", 0.2465, 0.25, 0.8692]], "relaxed_in": "r²SCAN", "starting_structure": "a calculated one from the Open Quantum Materials Database"}, "ground_state": {"method": "r²SCAN", "program": "dft", "energy_above_hull_meV_per_atom": 0, "magnetic_order": "ferrimagnetic"}, "notes_on_the_results": {"notes": ["The plasma frequency is 1.95 eV along b, 1.88 along c and 1.68 along a, with a root mean square of 1.84.", "The resistivity times λ is 36.2 × 10⁻¹⁶ Ω m² along b, 40.9 along c and 51.0 along a, with a harmonic mean of 41.8.", "The mean plasma frequency is 1.01 eV for the majority spin and 1.54 eV for the minority spin, which add in squares. In these sums the two spins have 0.06 and 0.19 states per eV and atom, with root-mean-square velocities of 3.00 and 2.63 × 10⁵ m/s. With one relaxation time, the current's spin polarisation is 40%, in favour of the minority spin."]}, "run_times": {"this_property": ["r²SCAN single point with band energies, 9 runs (12 atoms, 500 k-points, spin-polarised): from 21 s (bands at 84 k-points) to 49 s (bands at 320 k-points) on 16 vCPUs (AMD EPYC), summing to 5.4 min.", "BoltzTraP2, band interpolation and Boltzmann transport, 4 runs (12 atoms): from 6 s (13 bands, 84 irreducible k-points) to 17 s (14 bands, 1,352 irreducible k-points) on 4 vCPUs (AMD EPYC), summing to 36 s.", "Together these used 88 vCPU-minutes."]}}